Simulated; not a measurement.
{"formula": "BaSr6Ca8", "space_group": "R-3", "property": "electric field gradients and quadrupole couplings", "method": {"name": "r²SCAN", "program": "dft", "known_error": "In our tests on 74 crystals, none a known magnet or with a U, 83 quadrupole couplings lay typically 10% from the measured ones, but small ones can be far off, and in four salts with nearly degenerate d orbitals Fe's Mössbauer splittings were mostly 1.6 to 3 times too large."}, "notes": ["The gradients are for atoms at rest. Vzz is the tensor's principal value of largest size. A coupling is the size of eQVzz/h, for the isotope's tabulated quadrupole moment Q (Stone, IAEA, INDC(NDS)-0833, 2021). A site's number counts its element's sites in the structure's order.", "The gradients are those of the magnetic state, whose order, uneven filling of the orbitals or slight distortion can give a site a gradient or an asymmetry that the structure's symmetry forbids. Where it makes a site's atoms differ, the largest is given. An NQR line leaves out the hyperfine field of that order, which would split it."], "caution": "Some of these results are doubtful; see the notes after them.", "structure": {"cell": {"a": 7.178, "c": 50.69}, "sites": [["Ba", "3a", 0, 0, 0], ["Sr", "18f", 0.0002, 0.3373, 0.0692], ["Ca", "6c", 0, 0, 0.3332], ["Ca", "18f", 0.0006, 0.6657, 0.1359]], "relaxed_in": "r²SCAN", "starting_structure": "a calculated one from the Alexandria database"}, "values": {"sites": {"Ba": {"Vzz_1e21_V_per_m2": 1.64, "asymmetry": 0.0, "Vzz_axis": "along c", "isotope": "137Ba", "quadrupole_coupling_size_MHz": 9.37, "highest_NQR_line_MHz": 4.69}, "Sr": {"Vzz_1e21_V_per_m2": -0.8, "asymmetry": 0.16, "isotope": "87Sr", "quadrupole_coupling_size_MHz": 5.89, "highest_NQR_line_MHz": 0.979}, "Ca1": {"Vzz_1e21_V_per_m2": -0.07, "asymmetry": 0.0, "isotope": "43Ca", "quadrupole_coupling_size_MHz": 0.069, "highest_NQR_line_MHz": 0.015}, "Ca2": {"Vzz_1e21_V_per_m2": 0.27, "asymmetry": 0.1, "isotope": "43Ca", "quadrupole_coupling_size_MHz": 0.268, "highest_NQR_line_MHz": 0.057}}}, "ground_state": {"method": "r²SCAN", "program": "dft", "energy_above_hull_meV_per_atom": 26, "magnetic_order": "antiferromagnetic"}, "notes_on_the_results": {"notes": ["At Ba, a coarser mesh of k-points changes the gradient by 6%.", "At Sr, Ca1 and Ca2, a coarser mesh of k-points may change the gradient by up to a quarter, or by 0.04 × 10²¹ V/m² where it is small.", "The remaining notes are on the crystal's structure and ground state.", "Only some starts reach its moments, and DFT often gives such a metal moments that the real one lacks, so this one's may not be real."]}, "run_times": {"this_property": ["r²SCAN single point with electric field gradients, 2 runs (30 atoms, spin-polarised): 11 min (49 k-points) and 29 min (98 k-points) on 16 vCPUs (AMD EPYC)."]}}